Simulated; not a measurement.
{"guest": "Sb", "face": "Pt(111)", "about": "Sb in place of Pt, from the face inwards. That bears on whether it gathers at the face of a growing film of Pt, or is buried in it.", "method": "Plane-wave PAW DFT in VASP 6.6.1, with its usual datasets at 450 eV. rev-vdW-DF2 made the structures, from the proposals of the learned potential PET-MAD. RPBE, BEEF-vdW and r²SCAN+rVV10 are single points on those, with all lengths scaled to each one's own lattice. The face is an ideal one, in a small cell with no other defect, and energies are electronic unless they say otherwise. The slab is Pt42, 11.4 Å thick with its lowest 14 atoms held, in a cell of 0.47 nm² by 24.9 Å. Its k-mesh is 3×3 for structures and 5×5 for energies, which are extrapolated from a Gaussian smearing of 0.2 eV, and have a dipole correction. The slab's runs have no spin, and each state was tested for a magnet from one start in rev-vdW-DF2. Against rev-vdW-DF2's, lengths are +1.0% in RPBE, +1.1% in BEEF-vdW, -0.4% in r²SCAN+rVV10. The guest is counted from SbH3 less 3/2 H2, in the gas, and the atom that it replaces from solid Pt.", "search": "One Pt atom was replaced in each of 3 of its planes. At each site, PET-MAD relaxed 32 starts up to 1.5 Å off the site, and DFT the lowest one or two that stayed within 2.4 Å of it and left the other atoms on theirs. Any structure in which whole planes of the film had slid was set aside, even if lower, since these values are for the unfaulted film. The guest may be lower between the atoms, on top of the face, or where a neighbour has filled the site, none of which is sought here, and nor is any barrier.", "known_errors": ["Our check against measurements, mostly quoted ones, had only lone atoms in pure metals, with no halogen and only two on a lattice site. It added the interstitials' zero-point energies. For the deepest H's energy against the enthalpy of solution in the bulk, in 14 cases (H), rev-vdW-DF2 was off by a mean 0.11 eV (24% of their mean size), and by 21% in the changes between them, which met our mark. The first figure is 42% in RPBE, 52% in BEEF-vdW and 23% in r²SCAN+rVV10. For the face's state against the deepest, beside the enthalpy of segregation, in 15 cases (C, S, Si and H), rev-vdW-DF2 was off by a mean 0.29 eV (23% of their mean size), and by 56% in the changes between them, which missed our mark. The first figure is 25% in RPBE, 25% in BEEF-vdW and 30% in r²SCAN+rVV10. Those on a lattice site were off by 0.70 eV (50%) and 0.75 eV (79%), against measurements that we had marked beforehand as weak.", "In random samples, the differences between a case's states and tops moved by a mean 0.01 eV (1% of their mean size) and at most 0.10 eV, in 174 cases, with two more k-points each way in rev-vdW-DF2. Lone atoms' formation energies then moved by a mean 0.01 eV (1% of their mean size) and at most 0.14 eV, in 171 cases. The Bader charges' grid wasn't tested.", "Our DFT code, a second code with its own datasets, differed on the energies between states and tops by a mean 0.02 eV (1% of their mean size) and at most 0.14 eV, in 122 cases, and in r²SCAN+rVV10 by a mean 0.02 eV (1% of their mean size) and at most 0.15 eV, in 122 cases. It didn't repeat the formation energies.", "On lattice sites, a larger slab moved those differences in rev-vdW-DF2 by a mean 0.11 eV (13% of their mean size) and at most 0.53 eV, in 18 cases, and the formation energies by a mean 0.09 eV (5% of their mean size) and at most 0.59 eV, in 20 cases.", "Between the atoms, a larger slab moved those differences in rev-vdW-DF2 by a mean 0.08 eV (4% of their mean size) and at most 0.37 eV, in 9 cases, and the formation energies by a mean 0.05 eV (4% of their mean size) and at most 0.20 eV, in 9 cases.", "With three times the starts, on the same potential, 1 of 119 states and 1 of 15 tops were new or over 0.05 eV lower."], "sites": [{"site_under_the_outermost_atoms_Å": 0.0, "the_guest_lies": "in the site", "formation_energy_eV": {"rev-vdW-DF2": -3.26, "RPBE": -2.63, "BEEF-vdW": -3.07, "r²SCAN+rVV10": -3.31, "range": "0.68 eV, 22% of their mean size", "signs": "agree"}, "energy_over_that_at_4.6_Å_eV": {"rev-vdW-DF2": -1.19, "RPBE": -1.0, "BEEF-vdW": -0.95, "r²SCAN+rVV10": -1.17, "range": "0.24 eV, 22% of their mean size", "signs": "agree"}, "in_rev-vdW-DF2": {"move_off_the_site_Å": 0.2, "height_over_the_clean_face's_outermost_atoms_Å": 0.2, "nearest_neighbours_Å": {"Pt": [2.82, 2.82, 2.82, 2.84, 2.84, 2.84, 2.94, 2.94, 2.94]}, "bader_charge_e": 0.82, "largest_move_of_a_film_atom_Å": 0.06, "it_and_its_neighbours_Å": "Sb 0.00 0.00 0.20; Pt -2.66 -0.91 0.02; Pt 2.12 -1.85 0.02; Pt 0.54 2.76 0.02; Pt 2.69 0.90 0.01; Pt -0.56 -2.78 0.01; Pt -2.12 1.88 0.01; Pt -1.58 0.30 -2.26; Pt 0.53 -1.52 -2.26; Pt 1.05 1.21 -2.26"}}, {"site_under_the_outermost_atoms_Å": 2.3, "the_guest_lies": "in the site", "formation_energy_eV": {"rev-vdW-DF2": -2.42, "RPBE": -1.96, "BEEF-vdW": -2.4, "r²SCAN+rVV10": -2.48, "range": "0.52 eV, 22% of their mean size", "signs": "agree"}, "energy_over_that_at_4.6_Å_eV": {"rev-vdW-DF2": -0.35, "RPBE": -0.33, "BEEF-vdW": -0.28, "r²SCAN+rVV10": -0.34, "range": "0.07 eV, 22% of their mean size", "signs": "agree"}, "in_rev-vdW-DF2": {"move_off_the_site_Å": 0.23, "height_over_the_clean_face's_outermost_atoms_Å": -2.07, "nearest_neighbours_Å": {"Pt": [2.74, 2.74, 2.75, 2.79, 2.8, 2.8, 2.82, 2.82, 2.82, 2.96, 2.96, 2.96]}, "bader_charge_e": 1.11, "largest_move_of_a_film_atom_Å": 0.13, "it_and_its_neighbours_Å": "Sb 0.00 0.00 -2.07; Pt 1.61 -0.31 0.13; Pt -0.54 1.55 0.13; Pt -1.08 -1.24 0.13; Pt 0.55 2.73 -2.29; Pt -2.64 -0.89 -2.29; Pt 2.09 -1.84 -2.29; Pt 2.66 0.88 -2.29; Pt -2.10 1.87 -2.29; Pt -0.57 -2.75 -2.28; Pt 0.52 -1.52 -4.56; Pt -1.57 0.31 -4.56; Pt 1.06 1.21 -4.56"}}, {"site_under_the_outermost_atoms_Å": 4.6, "the_guest_lies": "in the site", "formation_energy_eV": {"rev-vdW-DF2": -2.08, "RPBE": -1.64, "BEEF-vdW": -2.12, "r²SCAN+rVV10": -2.14, "range": "0.50 eV, 25% of their mean size", "signs": "agree"}, "in_rev-vdW-DF2": {"move_off_the_site_Å": 0.07, "height_over_the_clean_face's_outermost_atoms_Å": -4.5, "nearest_neighbours_Å": {"Pt": [2.78, 2.78, 2.79, 2.8, 2.8, 2.8, 2.8, 2.8, 2.8, 2.84, 2.84, 2.84]}, "bader_charge_e": 1.09, "largest_move_of_a_film_atom_Å": 0.09, "it_and_its_neighbours_Å": "Sb 0.00 0.00 -4.50; Pt 1.60 -0.31 -2.25; Pt -0.53 1.54 -2.25; Pt -1.07 -1.23 -2.25; Pt 2.65 0.90 -4.55; Pt -2.10 1.85 -4.55; Pt -0.55 -2.74 -4.55; Pt 0.55 2.75 -4.55; Pt -2.65 -0.90 -4.55; Pt 2.10 -1.85 -4.55; Pt 0.53 -1.52 -6.84; Pt -1.58 0.31 -6.84; Pt 1.06 1.22 -6.84"}}], "run_times": ["rev-vdW-DF2 single points on a crystal at several volumes in VASP (1 atoms): 353 s on 16 vCPUs (Intel Xeon).", "RPBE single points on a crystal at several volumes in VASP (1 atoms): 21 s on 16 vCPUs (AMD EPYC).", "BEEF-vdW single points on a crystal at several volumes in VASP (1 atoms): 467 s on 16 vCPUs (AMD EPYC).", "r²SCAN+rVV10 single points on a crystal at several volumes in VASP (1 atoms): 132 s on 16 vCPUs (AMD EPYC).", "a search with the learned potential PET-MAD, 4 runs (42 atoms): 36 to 59 s each on 16 vCPUs (AMD EPYC).", "rev-vdW-DF2 relaxation of a slab in VASP, with the learned potential PET-MAD choosing the steps, 5 runs (42 atoms): 363 to 477 s each on 16 vCPUs (AMD EPYC, Intel Xeon).", "rev-vdW-DF2 single point on a slab in VASP, with Bader's charges by critic2, 4 runs (42 atoms): 383 to 640 s each on 16 vCPUs (Intel Xeon).", "RPBE, BEEF-vdW and r²SCAN+rVV10 single points on a slab in VASP, 4 runs (42 atoms): 2,196 to 3,060 s each on 16 vCPUs (AMD EPYC, Intel Xeon).", "rev-vdW-DF2 test for spin in VASP, 4 runs (42 atoms): 726 to 3,723 s each on 16 vCPUs (AMD EPYC, Intel Xeon).", "rev-vdW-DF2 relaxation of a molecule, and its single points in four functionals, in VASP, 2 runs (2 to 4 atoms): 132 to 213 s each on 16 vCPUs (AMD EPYC)."]}